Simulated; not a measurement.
{"formula": "La2NiSb4", "space_group": "P-4m2", "property": "electron–phonon coupling and superconductivity", "method": {"name": "Harmonic phonons and their coupling to the electrons by linear response in r²SCAN, without spin–orbit coupling, and then the isotropic Eliashberg equations, with an assumed μ* of 0.13, the conventional value (arXiv:cond-mat/9604124), which we take at the phonons' root mean square energy", "program": "dft", "known_error": "In our tests on 39 superconductors it gave 0.3 to 5.5 times the measured transition temperature, and typically 1.3 times, on 20 its λ was typically 1.5 times the value inferred from experiment, and a few metals that hardly superconduct, or don't, got transitions of up to 12 K."}, "notes": ["The mesh of phonons stands for a supercell 12 Å wide. The electrons' smearing of 0.4 eV, with which the phonons were calculated, can hide a weak charge-density wave. For the sums over the Fermi surface, the phonons and their coupling were interpolated onto a much denser mesh.", "Spin fluctuations are left out, and if they are strong here they would lower the transition, or remove it.", "A transition temperature of zero means that none was found down to 0.1 K.", "Our own script gets the gap at 0 K, which is Δ and not 2Δ, from the isotropic transition by Mitrović's fit, the coherence length from that gap, and the penetration depth from λ and the plasma energy, as means over directions for a crystal without defects."], "caution": "Some of these results are doubtful; see the notes after them.", "values": {"electron_phonon_coupling_lambda": 0.4, "lambda_by_the_element_that_moves": {"La": 0.12, "Ni": 0.04, "Sb": 0.24}, "three_lowest_branches_share_of_lambda_percent": 21, "most_strongly_coupled_share_of_the_zone_that_gives_half_of_lambda_percent": 40, "superconducting_temperature_K": 0.21, "superconducting_temperature_at_other_mu_star_K": {"0.10": 0.49, "0.16": 0}, "superconducting_temperature_anisotropic_K": 0.3, "superconducting_temperature_by_mcmillans_formula_K": 0.24, "superconducting_temperature_by_allen_and_dynes_formula_K": 0.24, "superconducting_gap_meV": 0.031, "london_penetration_depth_nm": 65, "coherence_length_nm": 2500, "sommerfeld_coefficient_with_phonon_enhancement_mJ_per_K2_per_mol_of_formula_units": 12, "states_of_both_spins_at_fermi_level_per_eV_per_atom": 0.52, "plasma_energy_eV": 3.6, "root_mean_square_fermi_speed_1e6_m_per_s": 0.52, "coupling_weighted_logarithmic_mean_phonon_energy_meV": 11, "coupling_weighted_root_mean_square_phonon_energy_meV": 13, "lambda_times_mean_square_phonon_energy_meV2": 68, "phonon_energy_below_which_half_of_lambda_lies_meV": 12, "highest_phonon_energy_meV": 29}, "structure": {"cell": {"a": 4.39, "c": 9.921}, "sites": [["La", "2g", 0, 0.5, 0.2361], ["Ni", "1a", 0, 0, 0], ["Sb", "1c", 0.5, 0.5, 0.5], ["Sb", "1d", 0, 0, 0.5], ["Sb", "2g", 0, 0.5, 0.8824]], "relaxed_in": "r²SCAN+rVV10", "starting_structure": "a guess, made by putting other elements into another crystal's structure, and relaxing or resizing it with learned potentials"}, "ground_state": {"method": "r²SCAN+rVV10", "program": "dft", "energy_above_hull_meV_per_atom": 11, "magnetic_order": "none"}, "notes_on_the_results": {"notes": ["The values aren't for the structure given, but for the one to which it relaxes again in r²SCAN without dispersion forces, where its volume is 1.5% larger.", "The anisotropic transition temperature is from equations that let the gap vary over the Fermi surface, and follow the density of states away from the Fermi level. At a quarter of that temperature, the middle 90% of the states at the Fermi level have gaps of 0.021 to 0.060 meV, a spread of 99% of their mean. With a transition under 1 K, that spread is unsure, and isn't among the values.", "With an eighth of the points on the mesh for the Fermi surface, λ comes out within 1%, and the transition within 0.1 K. The full mesh's density of states is within 3% of the converged one. The phonons' own mesh wasn't refined. At q = (0, 0, 0.5), q = (0.5, 0, 0.5) and q = (0.5, 0.5, 0.5) in the reciprocal axes of the cell that is given, where a distortion would double the primitive cell, the phonons are merely interpolated, so an instability there could be missed."]}, "run_times": {"this_property": ["r²SCAN single point, 2 runs (7 atoms): 16 s (64 k-points) and 36 s (486 k-points) on 4 vCPUs (Intel Xeon).", "r²SCAN relaxation (7 atoms, 196 k-points, 6 steps): 30 s on 4 vCPUs (Intel Xeon).", "r²SCAN relaxation (7 atoms, 486 k-points, 5 steps): 7 s on 16 vCPUs (AMD EPYC).", "r²SCAN DFPT electron–phonon coupling with its ground state, Boltzmann resistivity and Eliashberg equations (7 atoms, 216 k-points, 8-point q-mesh, 4,096-point fine k- and q-mesh): 21 min on 60 vCPUs (Intel Xeon).", "Together these used 21 vCPU-hours."]}}